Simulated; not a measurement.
{"formula": "V2OF5", "space_group": "P1", "property": "electric field gradients and quadrupole couplings", "method": {"name": "r²SCAN+U (U = 1 eV on V)", "program": "dft", "known_error": "In our tests on 74 crystals, none a known magnet or with a U, 83 quadrupole couplings lay typically 10% from the measured ones, but small ones can be far off, and in four salts with nearly degenerate d orbitals Fe's Mössbauer splittings were mostly 1.6 to 3 times too large."}, "notes": ["The gradients are for atoms at rest. Vzz is the tensor's principal value of largest size. A coupling is the size of eQVzz/h, for the isotope's tabulated quadrupole moment Q (Stone, IAEA, INDC(NDS)-0833, 2021). A site's number counts its element's sites in the structure's order.", "The gradients are those of the magnetic state, whose order, uneven filling of the orbitals or slight distortion can give a site a gradient or an asymmetry that the structure's symmetry forbids. Where it makes a site's atoms differ, the largest is given. An NQR line leaves out the hyperfine field of that order, which would split it.", "The remaining notes are on the crystal's structure and ground state.", "In our tests on five chlorides and bromides, the gap in r²SCAN with a U was up to 1.5 eV too narrow. We have tested no fluoride, whose gap may be several eV too narrow.", "r²SCAN+U can choose the wrong magnetic order, or give one to a crystal that really has none."], "caution": "Some of these results are doubtful; see the notes after them.", "values": {"sites": {"V1": {"Vzz_1e21_V_per_m2": -10.6, "asymmetry": 0.1, "Vzz_axis": "along its bonds to F and O", "isotope": "51V", "quadrupole_coupling_size_MHz": 13.4, "highest_NQR_line_MHz": 2.86}, "V2": {"Vzz_1e21_V_per_m2": -11.0, "asymmetry": 0.06, "Vzz_axis": "along its bonds to F and O", "isotope": "51V", "quadrupole_coupling_size_MHz": 13.8, "highest_NQR_line_MHz": 2.95}, "V3": {"Vzz_1e21_V_per_m2": 1.11, "asymmetry": 0.76, "Vzz_axis": "at 22° to its shortest bond (to O)", "isotope": "51V", "quadrupole_coupling_size_MHz": 1.39, "highest_NQR_line_MHz": 0.28}, "V4": {"Vzz_1e21_V_per_m2": 0.84, "asymmetry": 0.53, "Vzz_axis": "at 28° to its shortest bond (to O)", "isotope": "51V", "quadrupole_coupling_size_MHz": 1.06, "highest_NQR_line_MHz": 0.221}, "V5": {"Vzz_1e21_V_per_m2": -10.7, "asymmetry": 0.11, "Vzz_axis": "along its bonds to F and O", "isotope": "51V", "quadrupole_coupling_size_MHz": 13.5, "highest_NQR_line_MHz": 2.88}, "V6": {"Vzz_1e21_V_per_m2": 0.91, "asymmetry": 0.31, "Vzz_axis": "at 20° to its shortest bond (to O)", "isotope": "51V", "quadrupole_coupling_size_MHz": 1.14, "highest_NQR_line_MHz": 0.243}, "O1": {"Vzz_1e21_V_per_m2": 0.56, "asymmetry": 0.35, "isotope": "17O", "quadrupole_coupling_size_MHz": 0.349, "highest_NQR_line_MHz": 0.102}, "O2": {"Vzz_1e21_V_per_m2": 0.55, "asymmetry": 0.66, "isotope": "17O", "quadrupole_coupling_size_MHz": 0.343, "highest_NQR_line_MHz": 0.096}, "O3": {"Vzz_1e21_V_per_m2": 0.53, "asymmetry": 0.9, "isotope": "17O", "quadrupole_coupling_size_MHz": 0.327, "highest_NQR_line_MHz": 0.088}, "F1": {"Vzz_1e21_V_per_m2": 10.6, "asymmetry": 0.3}, "F2": {"Vzz_1e21_V_per_m2": 10.5, "asymmetry": 0.21}, "F3": {"Vzz_1e21_V_per_m2": 10.7, "asymmetry": 0.3}, "F4": {"Vzz_1e21_V_per_m2": 10.8, "asymmetry": 0.26}, "F5": {"Vzz_1e21_V_per_m2": 11.2, "asymmetry": 0.27}, "F6": {"Vzz_1e21_V_per_m2": 9.55, "asymmetry": 0.34}, "F7": {"Vzz_1e21_V_per_m2": 9.82, "asymmetry": 0.36}, "F8": {"Vzz_1e21_V_per_m2": 11.3, "asymmetry": 0.25}, "F9": {"Vzz_1e21_V_per_m2": 10.5, "asymmetry": 0.21}, "F10": {"Vzz_1e21_V_per_m2": 13.0, "asymmetry": 0.08}, "F11": {"Vzz_1e21_V_per_m2": 11.1, "asymmetry": 0.28}, "F12": {"Vzz_1e21_V_per_m2": 11.6, "asymmetry": 0.2}, "F13": {"Vzz_1e21_V_per_m2": 10.5, "asymmetry": 0.1}, "F14": {"Vzz_1e21_V_per_m2": 10.9, "asymmetry": 0.29}, "F15": {"Vzz_1e21_V_per_m2": 9.94, "asymmetry": 0.32}}}, "structure": {"cell": {"a": 5.117, "b": 5.135, "c": 13.264, "alpha": 89.82, "beta": 89.9, "gamma": 60.2}, "sites": [["V", "1a", 0, 0, 0], ["V", "1a", 0.0131, 0.9684, 0.4954], ["V", "1a", 0.3386, 0.2914, 0.67], ["V", "1a", 0.3758, 0.3226, 0.1588], ["V", "1a", 0.6631, 0.6644, 0.8282], ["V", "1a", 0.7138, 0.6459, 0.3363], ["O", "1a", 0.4115, 0.0086, 0.745], ["O", "1a", 0.657, 0.253, 0.083], ["O", "1a", 0.9263, 0.7137, 0.4115], ["F", "1a", 0.0006, 0.5992, 0.7454], ["F", "1a", 0.0149, 0.3881, 0.2422], ["F", "1a", 0.0684, 0.6659, 0.084], ["F", "1a", 0.0655, 0.2629, 0.5795], ["F", "1a", 0.2688, 0.0606, 0.0817], ["F", "1a", 0.2685, 0.6507, 0.5839], ["F", "1a", 0.351, 0.7112, 0.9157], ["F", "1a", 0.3465, 0.9031, 0.4143], ["F", "1a", 0.4169, 0.5836, 0.2513], ["F", "1a", 0.6033, 0.9862, 0.2479], ["F", "1a", 0.606, 0.3974, 0.7437], ["F", "1a", 0.6642, 0.0592, 0.576], ["F", "1a", 0.7445, 0.9173, 0.9143], ["F", "1a", 0.7544, 0.2984, 0.4084], ["F", "1a", 0.9507, 0.3108, 0.9108]], "relaxed_in": "r²SCAN+U (U = 1 eV on V)", "starting_structure": "a calculated one from the Materials Project"}, "ground_state": {"method": "r²SCAN+U", "program": "dft", "energy_above_hull_meV_per_atom": 0, "magnetic_order": "ferrimagnetic"}, "notes_on_the_results": {"notes": ["By Löwdin's projections, V1's d orbitals hold 3.06 electrons, and dxy + dx²−y² − (dxz + dyz)/2 − dz² is −0.74, with z along the axis of Vzz; V2's d orbitals hold 3.06 electrons, and dxy + dx²−y² − (dxz + dyz)/2 − dz² is −0.76, with z along the axis of Vzz; V5's d orbitals hold 3.06 electrons, and dxy + dx²−y² − (dxz + dyz)/2 − dz² is −0.74, with z along the axis of Vzz. These counts move charge from anions to cations, so they compare only between sites with like neighbours, and to about 0.03 electron. A positive imbalance makes Vzz more positive, but uneven p orbitals, which aren't counted, often outweigh it.", "Where the asymmetry is near 1, Vzz's sign and axis say little.", "The remaining notes are on the crystal's structure and ground state.", "The electrons with a U may settle in several states, and this is the lowest that a search found in this cell."]}, "run_times": {"this_property": ["r²SCAN+U single point with electric field gradients (24 atoms, 160 k-points, spin-polarised): 3.0 min on 16 vCPUs (AMD EPYC).", "r²SCAN+U single point (24 atoms, 160 k-points, spin-polarised): 3.8 min on 16 vCPUs (AMD EPYC).", "Together these used 1.8 vCPU-hours."]}}